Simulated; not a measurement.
{"property": "capture of carriers at a defect's level", "host": "tetragonal SrTiO₃", "formula": "SrTiO3", "space_group": "I4/mcm", "defect": "Ru on a site of Ti", "symbol": "Ru_Ti", "level": "(+2/+1)", "series": ["Capture at the levels of Ru_Ti in tetragonal SrTiO₃", "Capture at the (+2/+1) level of Ru_Ti in tetragonal SrTiO₃, alone and with a neighbouring defect", "Capture at the (+2/+1) level of defects on a site of Ti in tetragonal SrTiO₃", "Capture at the (+2/+1) level of Ru on a cation's site, in several hosts"], "method": "Every value is calculated by DFT, and not measured, in our plane-wave PAW DFT code. Each is under its method's name: the screened hybrid HSE06; DD-r²SCAN, which is r²SCAN with a share of 1/ε∞ = 0.177 of unscreened exact exchange; the middle-range hybrid HISS; or plain r²SCAN, whose gap is too narrow. The cell has 130 sites, on r²SCAN's lattice, with one mean-value k-point and smooth cutoffs centred on 510 eV (HSE06 and HISS) and 540 eV (DD-r²SCAN and r²SCAN). Each charge's start came from a search of many sites, shapes and spins in r²SCAN and HSE06. HSE06 relaxed those starts. To find two states that a downhill path joins, one charge's structure is then given the other charge and relaxed. Each method relaxed both states at those spins, and followed each along the line through the minima, with closed shells kept unpolarised. Lower electronic states were searched for at both minima's structures, and not at the other points. The points take a looser SCF tolerance than the default, which moved a test's energy by under 0.2 meV. Where the carrier leaves its orbital on the defect, the difference of the two curves is extended as a straight line. Levels have Kumagai and Oba's correction (Phys. Rev. B 89, 195205), and count from that method's own band edges. The ions beyond the cell are added, as a second vibration that a point charge displaces, to the relaxation energies, Huang–Rhys factors, light, barriers and cross-sections. Cross-sections follow Alkauskas, Yan and Van de Walle (Phys. Rev. B 90, 075202), on each method's anharmonic curves. All take HSE06's electron–phonon coupling with the bands within 26 meV of the edge, uncorrected for the cell's charge, and a point charge's Sommerfeld factor at HSE06's harmonic mean mass. That analysis is by our own code. There is no spin–orbit coupling, dispersion term, vibrational entropy or narrowing of the gap by vibrations.", "lab_check": {"result": "This kind missed most of the marks that were set before it was compared with measurements. Only its levels passed. The figures are HSE06's, mostly for Si, Ge and GaN, and no gate oxide or silicon nitride was checked.", "levels": "Passed in HSE06 and DD-r²SCAN, and missed in the other two. 55 of 57 were found, and missed by 0.13 eV on average (10% of the gap), and by up to 0.67. DD-r²SCAN's missed by 0.13, HISS's by 0.18 and r²SCAN's by 0.28. Differences within a host missed by 0.14 eV, which is 90% of their mean size, though those over 0.2 eV had the right sign in 93% of pairs. The only three in oxides (Ga₂O₃ and ZnO) were all about 0.4 eV too shallow (34 to 71% of their depth). HSE06's gaps of GaN and AlN are 8% too narrow, and the other hybrids' 5 to 16% too wide. Oxides' gaps may be further off.", "relaxation_energies": "Missed. 20 were too large by 0.17 eV on average (53% of the measured mean), as an offset and not a factor, and the other hybrids' were larger still. In GaN about 0.07 eV of that comes from how the measured ones are defined. Changes within a host were good to 28%, and those over 0.1 eV had the right sign in 96% of pairs. Ten phonon energies were 37% too low, largely as they leave out the ions beyond the cell.", "light": "Missed. All 16 energies were too low, by 0.45 eV on average (17%; DD-r²SCAN's missed by 12% and HISS's by 11%) and by up to 1.3 in ZnO, though changes over 0.2 eV within a host all had the right sign. Ten widths in GaN were within 11% on average, but their order was unreliable.", "cross_sections": "Missed badly. 30 of 44 got a value. The 16 that release under three times their relaxation energy were off by a median factor of 10, and by up to 10⁵. The other 14 were off by a median factor of about 6,000, and by up to 10¹⁰ or more, nearly all too low, as were all 7 at attractive centres.", "barriers": "Missed. The cross-sections' own had a value for only 11, which missed by 0.02 eV on average, or as much as their size. Of the 16 classical barriers on the curves, 8 were under 0.1 eV, and the rest were 0.12 to 2.3 eV. So a high barrier or a small cross-section here doesn't show that the real capture is slow."}, "known_error": "A random sample, of 69 levels of 25 defects, was repeated in HSE06 in a cell about twice as large, at one k-point. In gaps over 2 eV the levels moved by 0.3% of the gap on average, the relaxation energies by 1.5% of their mean and the barriers by 5% of theirs. In narrower gaps those were 1.3%, 7% and 27%, the last mostly in a few cases. Cross-sections typically moved under twofold, but at worst by over 10⁵ (in Ge). By the later, fuller set of those repeats, about one in nine distances between the minima, and one in seven Huang–Rhys factors, moved by 10% or more. Searching 26 crossings in all coordinates changed their barriers by about 20% of their mean, and lowered 5 by over 0.1 eV. In a small cell, VASP's HSE06 repeated 172 sums of the two relaxation energies to 0.3% of their mean in the wider gaps, and to 0.5% in the narrower. In one more it ended in another electronic state, and was 55% higher. A barrier that rests on an extended curve is rough. Searching 47 defects again, with three times the random moves, found a state that was over 0.1 eV lower at 5 of their 154 stable charges (3%), all in oxides.", "definitions": "Q is the mass-weighted distance along the straight line from the higher charge's minimum (x = 0) to the lower's (x = 1). A charge's relaxation energy is its energy at the other's structure above its own minimum. Its phonon energy is from the cell's curvature along Q about that minimum, and its Huang–Rhys factor counts the phonons in its relaxation. A barrier on the curves is the least classical energy at which the two states meet, with the carrier at its band's edge. Tunnelling or a crossing off the line can make a real activation energy far lower, and a repulsive centre's field adds to it. Marcus's is (released − λ)²/4λ, for the mean relaxation energy λ, where the two are within twofold. A capture is inverted if it releases more than the final charge's relaxation energy. Light's energies are vertical ones, between the level and that band's edge. They're given where they lie in the gap and both charges keep the carrier on the defect, and don't show that it glows. A width is at half height, for a Gaussian. It takes one vibration along the line for all those in the cell, and so is narrower than they would give wherever soft and stiff ones both take part. A cross-section is for direct capture by many phonons alone, into one final structure, and is the coefficient over √(3kT/m), with the density-of-states mass. It leaves out capture through excited or hydrogen-like states, other vibrations, Auger capture and light, so a real one can be far larger. The carrier is taken to be in its band, though many oxides trap holes by themselves. A host's atom between the sites, with an empty site beside it, has sometimes just swung aside by about 1 Å, with its bonds whole. A small v is a vacancy.", "notes_with_values_in_HSE06_unless_they_name_another_method": ["This host has a very soft polar vibration, so its values depend more than most on the cell and the lattice.", "Some of these results are doubtful; see the notes after them."], "band_gap_eV": {"HSE06": 3.35, "DD-r²SCAN": 3.75, "HISS": 4.06, "r²SCAN": 2.3}, "level_above_valence_band_eV": {"HSE06": 0.42, "DD-r²SCAN": 0.5, "HISS": 0.43, "r²SCAN": 0.13}, "distance_between_the_minima_u½Å": {"HSE06": 1.59, "DD-r²SCAN": 1.53, "HISS": 1.56, "r²SCAN": 1.38}, "longest_move_of_an_atom_Å": {"HSE06": 0.08, "DD-r²SCAN": 0.07, "HISS": 0.08, "r²SCAN": 0.06}, "part_of_each_relaxation_energy_from_ions_beyond_the_cell_eV": 0.31, "states": [{"charge": 2, "net_spin_μB": 2, "structure_in_HSE06": "One Ru lies on a 6-fold site of Ti, with 6 O at 1.85 to 1.97 Å.", "relaxation_is_a_rough_one_from_an_extended_curve_in": "r²SCAN", "relaxation_energy_eV": {"HSE06": 0.77, "DD-r²SCAN": 0.75, "HISS": 0.86, "r²SCAN": 0.63}, "phonon_energy_meV": {"HSE06": 40, "DD-r²SCAN": 41, "HISS": 45, "r²SCAN": 38}, "Huang_Rhys_factor": {"HSE06": 15.0, "DD-r²SCAN": 14.0, "HISS": 16.0, "r²SCAN": 12.0}}, {"charge": 1, "net_spin_μB": 3, "structure_in_HSE06": "One Ru lies on a 6-fold site of Ti, with 6 O at 1.90 to 1.96 Å.", "relaxation_energy_eV": {"HSE06": 0.84, "DD-r²SCAN": 0.82, "HISS": 0.93, "r²SCAN": 0.69}, "phonon_energy_meV": {"HSE06": 42, "DD-r²SCAN": 43, "HISS": 46, "r²SCAN": 41}, "Huang_Rhys_factor": {"HSE06": 16.0, "DD-r²SCAN": 15.0, "HISS": 17.0, "r²SCAN": 13.0}}], "electron_capture": {"reaction": "Ru_Ti(+2) + e⁻ → Ru_Ti(+1)", "centre": "attractive", "energy_released_eV": {"HSE06": 2.93, "DD-r²SCAN": 3.26, "HISS": 3.63, "r²SCAN": 2.17}, "Marcus's_barrier_eV": {"HSE06": 1.41, "DD-r²SCAN": 1.94, "HISS": 2.08, "r²SCAN": 0.87}, "emitted_light_eV": {"HSE06": 2.09, "DD-r²SCAN": 2.43, "HISS": 2.69, "r²SCAN": 1.48}, "its_width_at_0_K_eV": {"HSE06": 0.53, "DD-r²SCAN": 0.53, "HISS": 0.57, "r²SCAN": 0.5}, "doubts_on_the_cross_section": "In HSE06 the capture releases over three times its relaxation energy, where one vibration gives far too little, and other routes usually take over. An attractive centre often captures much faster through its hydrogen-like states.", "direct_multiphonon_cross_section_at_300_K_cm²": {"HSE06": "under 1e-24", "DD-r²SCAN": "under 1e-24", "HISS": "under 1e-24", "r²SCAN": 4.1e-22}, "in_HSE06": {"coupling_eV_per_u½Å": 0.011, "coupling_taken_at": "Ru_Ti(+2)", "Sommerfeld_factor_at_300_K": 1.4}}, "hole_capture": {"reaction": "Ru_Ti(+1) + h⁺ → Ru_Ti(+2)", "centre": "repulsive", "energy_released_eV": {"HSE06": 0.42, "DD-r²SCAN": 0.5, "HISS": 0.43, "r²SCAN": 0.13}, "barrier_rests_on_an_extended_curve_in": "HSE06, DD-r²SCAN and r²SCAN", "barrier_on_the_curves_eV": {"HSE06": 0.04, "DD-r²SCAN": 0.03, "HISS": 0.06}, "Marcus's_barrier_eV": {"HSE06": 0.05, "DD-r²SCAN": 0.03, "HISS": 0.06, "r²SCAN": 0.11}, "absorbed_light_that_frees_the_carrier_eV": {"HSE06": 1.26, "DD-r²SCAN": 1.32, "HISS": 1.36, "r²SCAN": 0.82}, "direct_multiphonon_cross_section_at_300_K_cm²": {"HSE06": 7.6e-17, "DD-r²SCAN": 1.4e-16, "HISS": 4e-17, "r²SCAN": 7.1e-18}, "its_range_among_the_hybrids_in_decades": 0.5, "in_HSE06": {"coupling_eV_per_u½Å": 0.0069, "coupling_taken_at": "Ru_Ti(+2)", "Sommerfeld_factor_at_300_K": 0.77, "coefficient_at_300_K_cm³_per_s": 5e-10, "cross_section_cm²": {"150 K": 8.7e-17, "450 K": 7.2e-17}, "its_activation_energy_near_300_K_eV": 0.0}}, "agreement_between_methods": {"the_level_lies": {"in the gap's lower half": "HSE06, DD-r²SCAN, HISS and r²SCAN"}, "the_lower_barrier_on_the_curves_is": {"the hole's": "HSE06, DD-r²SCAN, HISS and r²SCAN"}, "the_electron's_capture_is": {"inverted": "HSE06, DD-r²SCAN, HISS and r²SCAN"}, "the_hole's_capture_is": {"not inverted": "HSE06, DD-r²SCAN, HISS and r²SCAN"}, "range_of_λ_among_the_hybrids_as_percent_of_its_mean": 14}, "atoms_in_HSE06": {"orbital_that_takes_the_carrier": "By Löwdin's projections at x = 0.5 and one k-point, which can make like atoms differ, it has 42% on Ru1 (mostly d), 12% on O1 (mostly p), 12% on O2 (mostly p), 10% on O3 (mostly p) and 10% on O4 (mostly p), and 2% on the half of the atoms that is furthest from the defect.", "bonds_and_near_distances_that_change_most_Å_from_+2_to_+1": ["Ti2–O4 2.124 → 1.977", "Ti1–O3 2.124 → 2.003", "Ti3–O2 2.155 → 2.060", "O1–Ti4 2.180 → 2.089", "O7–Ti2 1.861 → 1.942", "O4–Ru1 1.881 → 1.960"], "columns": "atom | place at x = 0, in Å from the defect's middle | move to x = 1, in Å | moments at x = 0 and 1, in μB | Bader charges likewise", "nearest_atoms": ["O1 | 0.02 -0.07 1.85 | -0.01 -0.01 0.05 | 0.10 0.17 | -1.13 -1.22", "O2 | -1.24 1.38 0.04 | -0.04 0.03 -0.01 | 0.10 0.16 | -1.14 -1.23", "O3 | 1.29 -1.36 -0.07 | 0.05 -0.05 0.00 | 0.09 0.12 | -1.16 -1.25", "O5 | -1.41 -1.29 -0.07 | 0.02 -0.01 -0.01 | 0.16 0.16 | -1.21 -1.23", "Sr1 | 2.75 0.01 -1.94 | -0.01 -0.01 0.01 | 0.01 0.01 | 1.65 1.64", "Sr2 | -0.04 -2.79 -1.94 | 0.01 0.02 0.01 | 0.01 0.01 | 1.65 1.64", "Sr3 | -0.02 2.79 -1.95 | -0.01 -0.02 0.02 | 0.01 0.01 | 1.65 1.64", "Sr4 | 2.76 0.00 2.01 | -0.02 -0.01 -0.01 | 0.01 0.01 | 1.65 1.64", "Sr5 | -2.80 -0.01 -1.95 | 0.01 0.01 0.02 | 0.01 0.01 | 1.65 1.64", "Sr6 | -0.01 2.79 2.00 | -0.02 -0.03 -0.01 | 0.01 0.01 | 1.65 1.65", "Sr7 | -2.80 -0.02 2.00 | 0.02 0.02 -0.01 | 0.01 0.01 | 1.65 1.65", "Ti1 | 2.80 -2.85 0.06 | -0.04 0.03 0.00 | 0.00 0.00 | 2.40 2.40", "Ti2 | -0.04 -0.01 -4.00 | -0.01 0.01 0.07 | 0.00 0.01 | 2.40 2.41", "Ti3 | -2.86 2.80 0.00 | 0.03 -0.02 0.04 | 0.00 0.00 | 2.40 2.40", "Ti4 | -0.05 -0.01 4.03 | 0.00 0.00 -0.04 | 0.00 0.00 | 2.39 2.40", "O7 | 0.04 -0.07 -5.86 | -0.01 0.00 -0.01 | 0.00 0.00 | -1.32 -1.34"]}, "curves_in_HSE06": {"columns": "x | Q in u½Å | the cell's energy in eV above its own minimum, of Ru_Ti(+2) | of Ru_Ti(+1). Brackets mark a point that the curve leaves out, as one charge's electrons are changing their state there or before it, and a dash one that wasn't obtained.", "points": ["-2.11 | -3.37 | 2.626 | 5.496", "-1.60 | -2.55 | 1.422 | 3.712", "-1.08 | -1.72 | 0.618 | 2.321", "-0.54 | -0.86 | 0.148 | 1.253", "0.00 | 0.00 | 0.000 | 0.526", "0.25 | 0.40 | 0.030 | 0.296", "0.50 | 0.80 | 0.119 | 0.132", "0.75 | 1.20 | 0.265 | 0.033", "1.00 | 1.59 | (0.456) | 0.000", "1.51 | 2.41 | (0.648) | 0.145", "2.04 | 3.25 | – | 0.617", "2.54 | 4.05 | – | 1.425", "3.03 | 4.84 | – | 2.633"]}, "host_crystal": {"primitive_cell_Å": ["-5.5178 0.0000 0.0000", "0.0000 -5.5178 0.0000", "2.7589 2.7589 3.9129"], "supercell_matrix": [[-2, 1, 0], [-1, -1, 1], [2, 1, 3]], "nearest_image_Å": 12.3, "means_over_directions_in_r²SCAN": {"optical_permittivity": 5.65, "static_permittivity": 335.0, "mean_longitudinal_optical_phonon_meV": 91}, "masses_of_one_band_and_valley_in_HSE06": {"electron": {"density_of_states": 1.0, "harmonic_mean": 0.59}, "hole": {"density_of_states": 3.2, "harmonic_mean": 1.2}}}, "notes_on_the_results": {"notes_with_values_in_HSE06_unless_they_name_another_method": ["At the other charge's structure Ru_Ti(+2) has a lower electronic state than the one whose values are given: by 0.05 eV in DD-r²SCAN (net spin 4 μB).", "In HSE06, DD-r²SCAN and HISS the carrier changes its orbital on the defect between the minima. The curves keep to one orbital, so barriers beyond that change are less sure.", "With no defect, this host traps two holes in HSE06 as an O–O bond, and this level is little deeper than that, if at all. ", "In the search for starts, HSE06's perfect cell of this host gained energy by distorting, and a defect's two charges may take unequal parts of that gain."]}, "run_times": ["HSE06 relaxation and search for lower electronic states in our DFT code, 3 runs (130 atoms): 27 to 39 s each on one H100.", "HSE06 in our DFT code: both charges' relaxations, the points of both curves, and the searches for lower electronic states (130 atoms): 235 s on one H100.", "HSE06 relaxation of the perfect supercell, and band edges in the primitive cell, in our DFT code (130 atoms): 22 s on one H100.", "HSE06 electron–phonon couplings with the band edges in our DFT code (130 atoms): 148 s on one H100.", "DD-r²SCAN in our DFT code: both charges' relaxations, the points of both curves, and the searches for lower electronic states (130 atoms): 293 s on one H100.", "DD-r²SCAN relaxation of the perfect supercell, and band edges in the primitive cell, in our DFT code (130 atoms): 32 s on one H100.", "HISS in our DFT code: both charges' relaxations, the points of both curves, and the searches for lower electronic states (130 atoms): 326 s on one H100.", "HISS relaxation of the perfect supercell, and band edges in the primitive cell, in our DFT code (130 atoms): 38 s on one H100.", "r²SCAN in our DFT code: both charges' relaxations, the points of both curves, and the searches for lower electronic states (130 atoms): 888 s on 32 vCPUs (AMD EPYC 9755).", "r²SCAN relaxation of the perfect supercell, and band edges in the primitive cell, in our DFT code (130 atoms): 18 s on 32 vCPUs (Intel Xeon)."]}